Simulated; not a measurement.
{"formula": "LaAgSn2", "space_group": "Cmcm", "property": "optical response and colour of a metal", "method": {"name": "r²SCAN", "program": "dft", "known_error": "In our tests on 21 metals, its reflectance near 633 nm missed the measured one by 4 percentage points in the median, but by 19 to 28 in copper, TiN and AuAl₂, and in an earlier test by 38 in VN."}, "notes": ["The spectrum is that of independent particles, without local fields or spin–orbit coupling. The free electrons' damping isn't calculated, but taken as 0.1 eV. The transitions between bands are smeared by 0.1 eV, and their lifetimes, which would smooth peaks and dips, are left out.", "A reflectance is a flat surface's at normal incidence, and the colour is that of its mirror reflection in daylight. They and ε are means over polarisations. The film is free-standing and has that mean ε, and the sunlight is AM1.5G. The sphere is far smaller than the wavelength, and a value for a range is a mean over photon energy.", "r²SCAN puts the filled d bands of Ag too high, so any transitions from them begin too low, in a true metal by some tenths of an eV. r²SCAN misplaces the f levels of La, so the transitions from or to them are unreliable.", "The lowest plasmon is taken as the first energy at which ε₁ rises through zero with an ε₂ under 2, or under 5 if that zero is sharp. The strongest peak of energy loss can lie far higher. Over 8 eV ε₁ often grazes zero, so the plasmon can be many eV wide, and another zero could have counted. Its energy hasn't been tested against measurement."], "structure": {"cell": {"a": 4.532, "b": 19.639, "c": 4.802}, "sites": [["La", "4c", 0, 0.1025, 0.25], ["Ag", "4c", 0, 0.3292, 0.25], ["Sn", "4c", 0, 0.4635, 0.25], ["Sn", "4c", 0, 0.7467, 0.25]], "relaxed_in": "r²SCAN", "starting_structure": "a calculated one from the Alexandria database"}, "values": {"unscreened_plasma_energy_of_free_electrons_eV": 3.44, "least_unscreened_plasma_energy_over_polarisations_eV": 2.16, "polarisation_of_plasmon_and_onset": "along c", "lowest_plasmon_eV": 12.17, "interband_onset_eV": null, "reflectance_percent": {"450 nm": 52, "550 nm": 55, "633 nm": 57, "650 nm": 57}, "permittivity_at_633_nm": {"ε1": -2.0, "ε2": 20}, "interband_ε2": {"0.5 eV": 73, "0.75 eV": 53, "1 eV": 32, "1.25 eV": 26, "1.5 eV": 23, "2 eV": 19, "3 eV": 14, "5 eV": 7.0}, "plasmonic_quality_−ε1/ε2_at_633_nm": 0.1, "colour_CIELAB": {"L*": 79, "a*": 1, "b*": 3, "C*": 3}, "sunlight_absorbed_by_an_opaque_piece_percent": 41, "daylight_through_a_10_nm_film_percent": 25, "width_of_hyperbolic_range_eV": 0.0, "absorption_of_a_small_sphere_in_water_um2_per_um3": {"400 to 700 nm": 16, "700 to 1350 nm": 4.9}, "mean_interband_ε2_from_800_to_2500_nm": 38}, "ground_state": {"method": "r²SCAN", "program": "dft", "energy_above_hull_meV_per_atom": 51, "magnetic_order": "none"}, "notes_on_the_results": {"notes": ["The free electrons' plasma energy is 3.44 eV (3.6 along a, 2.2 along b and 4.2 along c). The plasmon is given for light polarised along c, where the crystal conducts best. With the transitions between bands, the lowest plasmon lies at 12.17 eV, where that polarisation's ε₁ rises through zero and ε₂, with the free electrons' part, is 0.47.", "For light polarised along c, the ε₂ of the transitions between bands is already over 1 at 0.3 eV, the lowest energy that is looked at, so no onset is given. A clear window, in which it stays under 1 just above the plasmon, is looked for only where the plasmon lies under 5 eV.", "At 633 nm, by axis, ε is −1.0 + 17i along a, 5.5 + 24i along b and −10 + 18i along c. Depending on the polarisation, it reflects 52% along a, 53% along b and 66% along c, a contrast of 13 points by the unrounded values.", "The absorption of a small sphere of it in water has no strong, clear peak between 0.5 and 5 eV, but rises to 73 μm² per μm³ by 5 eV. The sphere's plasmon needs ε₁ near −3.5 and a small ε₂.", "From 0.36 eV to 3.21 eV, ε₁ is negative for one polarisation and positive for another. But to count as hyperbolic it has to be larger in size than ε₂ in both, and no such range is 0.05 eV wide. Within that stretch it comes nearest at 1.28 eV, where ε is −8.6 + 23i along a, 16 + 20i along b and −20 + 34i along c."]}, "run_times": {"this_property": ["r²SCAN single point with independent-particle optics (8 atoms, 320 k-points, 160-point k-mesh for the optics, 143 bands, k·p interpolation between the k-points): 2.3 min on 4 vCPUs (Intel Xeon)."]}}